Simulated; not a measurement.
{"formula": "Ba3Zn2Sn4", "space_group": "C2/m", "property": "relaxed structure and formation energy", "method": {"name": "r²SCAN", "program": "dft", "known_error": "On alloys and other crystals with few anions or none in our tests, it missed measured formation enthalpies by 0.05 eV per atom and volumes by 1.5% on average. Its competing phases and elements may have used any of our builds. Put on one zero, their energies agreed within 0.13 meV per atom in nine of ten, but about one magnetic run in fifty ended in another state."}, "notes": ["A learned potential took the relaxation's first steps, and DFT finished it. No distortion of lower symmetry was looked for, except any that an order of spins or orbitals brings, so the crystal may be unstable against one.", "The values with spin–orbit coupling rest on a further run, with no atom moved. All the others leave it out.", "The hull is built from a list of measured and predicted phases of these elements, in the same method. Most of those were relaxed by a learned potential and then loosely by DFT, which in a few left the potential's cell as it was.", "The states at the Fermi level are averaged over about 0.1 eV.", "A label such as Ba1 counts that element's sites, in the structure's order.", "The formation energy is relative to bcc Ba, hcp Zn and grey Sn.", "Our list of phases has no other structure of this formula, so none was compared.", "r²SCAN puts grey tin, the reference for Sn, about 0.1 eV per atom too far below white tin, the metal (against the real difference in Mehl et al., arXiv:2010.07168). So a metal's formation energy can be about 0.1 eV too high for each Sn atom, as our fit to measured intermetallics also finds, with a wide scatter. That changes its energy above the hull only where elemental Sn is a competing phase."], "values": {"formation_energy_eV_per_atom": -0.664, "energy_above_hull_meV_per_atom": 0, "cohesive_energy_eV_per_atom": 3.12, "band_gap_eV": 0.0, "states_at_fermi_level_per_eV_per_atom": 0.24, "unenhanced_sommerfeld_coefficient_mJ_per_K2_per_mol_of_atoms": 0.57, "density_g_per_cm3": 5.71, "volume_Å3_per_atom": 32.85, "magnetic_order": "none", "formation_energy_with_spin_orbit_eV_per_atom": -0.666, "band_gap_with_spin_orbit_eV": 0.0, "states_at_fermi_level_with_spin_orbit_per_eV_per_atom": 0.24, "dimensions_of_bonding": 3, "is_polar": false, "nearest_neighbours_Å": {"Zn–Sn": 2.64, "Ba–Sn": 3.6, "Ba–Zn": 3.62}, "neighbours": {"Ba1": "8 Sn (4 at 3.60, 2 at 3.70 and 2 at 3.94 Å) and 4 Zn at 3.85 Å", "Ba2": "4 Zn (1 at 3.62, 1 at 3.68 and 2 at 3.75 Å) and 8 Sn at 3.72 to 3.81 Å", "Zn": "3 Sn (2 at 2.64 and 1 at 2.65 Å) and 6 Ba at 3.62 to 3.85 Å", "Sn1": "2 Zn at 2.64 Å (127° apart), 1 Sn at 2.92 Å and 6 Ba at 3.70 to 3.75 Å", "Sn2": "1 Zn at 2.65 Å, 2 Sn at 2.89 Å and 6 Ba at 3.60 to 3.94 Å"}, "lowest_mixture_of_other_formulas": [{"formula": "BaZnSn", "space_group": "P6_3/mmc", "share_of_atoms": 0.667, "formation_energy_eV_per_atom": -0.636, "structure_is_from": "the Materials Project"}, {"formula": "BaSn2", "space_group": "P-3m1", "share_of_atoms": 0.333, "formation_energy_eV_per_atom": -0.696, "structure_is_from": "the Materials Project"}], "energy_above_that_mixture_meV_per_atom": -8}, "structure": {"cell": {"a": 13.115, "b": 4.718, "c": 9.608, "beta": 95.98}, "sites": [["Ba", "2a", 0, 0, 0], ["Ba", "4i", 0.3402, 0, 0.3303], ["Zn", "4i", 0.3835, 0, 0.7084], ["Sn", "4i", 0.0635, 0, 0.3839], ["Sn", "4i", 0.293, 0, 0.942]], "relaxed_in": "r²SCAN", "before_relaxation": {"source": "a calculated one from the Open Quantum Materials Database", "space_group": "C2/m", "cell": {"a": 13.142, "b": 4.766, "c": 9.682, "beta": 96.68}, "sites": [["Ba", "2a", 0, 0, 0], ["Ba", "4i", 0.3403, 0, 0.3298], ["Zn", "4i", 0.3803, 0, 0.7055], ["Sn", "4i", 0.0629, 0, 0.3836], ["Sn", "4i", 0.295, 0, 0.9445]]}}, "notes_on_the_results": {"notes": ["The relaxed crystal is itself among the listed phases, one from OQMD.", "No moments survive from a start with parallel spins.", "It has no gap, as the valence and conduction bands overlap, by at least 0.60 eV.", "With spin–orbit coupling it has no gap, as the valence and conduction bands overlap by at least 0.57 eV. Without it there is none, as they overlap by at least 0.60 eV. The two overlaps come from different k-points, so a change in them needn't all be the coupling's."]}, "run_times": {"relaxation_and_ground_state": ["The learned potential PET-MAD, first guess at the structure, which DFT may not use (9 atoms): 10 s on 4 vCPUs (Intel Xeon).", "r²SCAN single point, 2 runs (9 atoms): 16 s (30 k-points, spin-polarised) and 19 s (120 k-points, light settings) on 4 vCPUs (Intel Xeon).", "r²SCAN single point, 2 runs (9 atoms): 15 s (375 k-points) and 17 s (120 k-points, spin-polarised, light settings) on 16 vCPUs (Intel Xeon).", "r²SCAN relaxation (9 atoms, 128 k-points, 5 steps): 12 s on 16 vCPUs (Intel Xeon).", "r²SCAN single point with band energies, 2 runs (9 atoms, 162 k-points): 11 s (bands at 26 k-points) and 13 s (bands at 236 k-points) on 16 vCPUs.", "r²SCAN single point with band energies (9 atoms, 162 k-points, bands at 15 k-points): 31 s on 4 vCPUs (Intel Xeon).", "r²SCAN single point with density of states (9 atoms, 60 k-points, 480-point k-mesh for the density of states): 15 s on 16 vCPUs (Intel Xeon).", "r²SCAN+SOC single point with density of states (9 atoms, 60 k-points, 480-point k-mesh for the density of states): 38 s on 16 vCPUs (Intel Xeon).", "r²SCAN+SOC single point with band energies (9 atoms, 60 k-points, bands at 13 k-points): 23 s on 16 vCPUs (Intel Xeon).", "Together these used 43 vCPU-minutes."]}}